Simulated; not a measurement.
{"formula": "CoPt2", "space_group": "I4/mmm", "property": "relaxed structure and formation energy", "method": {"name": "r²SCAN", "program": "our DFT code", "known_error": "On magnetic metals in our tests, it missed measured formation enthalpies by 0.08 eV per atom and volumes by 2% on average. Its competing phases and elements may have used one too. Put on one zero, their energies agreed within 0.13 meV per atom in nine of ten, but about one magnetic run in fifty ended in another state."}, "notes": ["A learned potential took the relaxation's first steps, and DFT finished it. No distortion of lower symmetry was looked for, except any that an order of spins or orbitals brings, so the crystal may be unstable against one.", "The values with spin–orbit coupling rest on a further run, with no atom moved and the spins started along c. All the others leave it out. In our tests on six compounds, our DFT code and VASP differed by 0.01 eV per atom on average in the coupling's effect on the formation energy.", "The hull is built from a list of measured and predicted phases of these elements, in the same method. Most of those were relaxed by a learned potential and then loosely by DFT, which in a few left the potential's cell as it was.", "In our tests the cohesive energies of 22 transition metals missed by 0.4 eV per atom on average, and a compound carries its elements' errors in proportion.", "The states at the Fermi level are averaged over about 0.1 eV.", "The formation energy is relative to ferromagnetic fcc Co (lower in r²SCAN than its usual form) and fcc Pt.", "Our list of phases has no other structure of this formula, so none was compared.", "r²SCAN puts the magnetic metals Cr, Fe and Co too low in energy beside many of their compounds, so one that has been made can seem unstable, most of all where that element is among its competing phases. In our tests, the formation energies of CoSb, Co₂P, Zr₂Co, HfCo₂, FeGe, FeSi and Cr₃Si lay about 0.1 to 0.2 eV per atom above measured ones, but those of Pt's alloys with Cr or Fe (CrPt₃, FePt, FePt₃ and Fe₃Pt) lay about as far below.", "r²SCAN can give a metal moments that are too large, or that the real one lacks, and can choose the wrong order."], "structure": {"cell": {"a": 2.712, "c": 11.438}, "sites": [["Co", "2a", 0, 0, 0], ["Pt", "4e", 0, 0, 0.3426]], "relaxed_in": "r²SCAN", "before_relaxation": {"source": "a calculated one from the Alexandria database", "space_group": "I4/mmm", "cell": {"a": 2.726, "c": 11.508}, "sites": [["Co", "2a", 0, 0, 0], ["Pt", "4e", 0, 0, 0.343]]}}, "values": {"formation_energy_eV_per_atom": -0.154, "energy_above_hull_meV_per_atom": 0, "cohesive_energy_eV_per_atom": 5.52, "band_gap_eV": 0.0, "states_at_fermi_level_per_eV_per_atom": 0.63, "unenhanced_sommerfeld_coefficient_mJ_per_K2_per_mol_of_atoms": 1.48, "density_g_per_cm3": 17.73, "volume_Å3_per_atom": 14.02, "magnetic_order": "ferromagnetic", "kind_of_order_is_decided_in_this_method": true, "net_moment_μB_per_formula_unit": 2.76, "formation_energy_with_spin_orbit_eV_per_atom": -0.135, "band_gap_with_spin_orbit_eV": 0.0, "states_at_fermi_level_with_spin_orbit_per_eV_per_atom": 0.7, "dimensions_of_bonding": 3, "is_polar": false, "nearest_neighbours_Å": {"Co–Pt": 2.63}, "neighbours": {"Co": "8 Pt at 2.63 Å and 4 Co at 2.71 Å [cuboctahedron]", "Pt": "4 Co at 2.63 Å and 8 Pt (4 at 2.71 and 4 at 2.86 Å) [cuboctahedron]"}, "lowest_mixture_of_other_formulas": [{"formula": "Co3Pt5", "space_group": "P4/mmm", "share_of_atoms": 0.727, "formation_energy_eV_per_atom": -0.149, "structure_is_from": "Alexandria"}, {"formula": "Co2Pt7", "space_group": "Fmmm", "share_of_atoms": 0.273, "formation_energy_eV_per_atom": -0.123, "structure_is_by_analogy": true}], "energy_above_that_mixture_meV_per_atom": -13}, "notes_on_the_results": {"notes": ["The relaxed crystal is itself among the listed phases, one from Alexandria."]}, "run_times": {"relaxation_and_ground_state": ["The learned potential PET-OMat, first guess at the structure, which DFT may not use (3 atoms): 12 s on 4 vCPUs (AMD EPYC).", "Our DFT code, r²SCAN single point, 10 runs: from 4 s (3 atoms, 1,125 k-points, light settings) to 25 s (6 atoms, 576 k-points, spin-polarised, light settings) on 4 vCPUs (AMD EPYC), summing to 1.9 min.", "Our DFT code, r²SCAN single point, 4 runs (spin-polarised): from 12 s (12 atoms, 288 k-points, light settings) to 21 s (12 atoms, 1,152 k-points) on 16 vCPUs, summing to 65 s.", "Our DFT code, r²SCAN relaxation (3 atoms, 1,125 k-points, spin-polarised, 6 steps): 17 s on 4 vCPUs (AMD EPYC).", "Our DFT code, r²SCAN relaxation, 5 runs (spin-polarised): from 9 s (6 atoms, 525 k-points, 5 steps) to 24 s (12 atoms, 1,152 k-points, 4 steps) on 16 vCPUs (AMD EPYC), summing to 74 s.", "Our DFT code, r²SCAN single point (3 atoms, 1,125 k-points, spin-polarised, light settings): 14 s on 4 vCPUs (AMD EPYC).", "Our DFT code, r²SCAN single point with band energies (3 atoms, 4,608 k-points, bands at 387 k-points, spin-polarised): 18 s on 4 vCPUs (AMD EPYC).", "Our DFT code, r²SCAN single point with density of states (3 atoms, 3,087 k-points, spin-polarised): 14 s on 4 vCPUs (AMD EPYC).", "Our DFT code, r²SCAN+SOC single point with density of states (3 atoms, 3,087 k-points): 48 s on 16 vCPUs (AMD EPYC).", "Together these used 62 vCPU-minutes."]}}